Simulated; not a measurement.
{"formula": "Au2SeBr3", "space_group": "P-1", "property": "orbital make-up of the electronic states", "method": {"name": "r²SCAN+rVV10, with Löwdin's projections of the states", "program": "our DFT code", "known_error": "In our tests on 61 crystals, our DFT code and VASP agreed within 0.05 eV on a centre and 1 point on a share nine times in ten, but another choice of orbitals often changes a share by 10 to 60% of itself, and typically moves a centre by 0.1 eV, or by 0.3 for an early metal's d and 0.7 for a metal's p."}, "notes": ["Our DFT code projects the states on free atoms' orbitals, made orthogonal by Löwdin's method, and our own script averages over energy, so counts and shares are approximate.", "A shell's centre is the mean energy of the middle 80% of its filled states, over all its element's atoms, and its marks are the means around their 10% and 90% points. Its count includes its share of the bonds, so a formally empty shell has one too.", "Energies are from the valence-band top, and states are counted down to −12 eV, or −17 for Se 4p and Br 4p. A shell may have gaps between its marks, so its centre is a mean and needn't be a level. Weight in a distant band can pull a mark far out, and the centre too.", "The shares of the highest filled and the lowest empty state are means over any states that are degenerate with them. Those within 0.3 eV can differ, since a flatter band nearby can outweigh that state.", "The rest of the states lies in shells that aren't named, such as most elements' outer s, or in no orbital, as between the atoms. Most metals' empty p shells aren't projected on, so their neighbours' counts and shares take in part of that weight.", "These states are calculated without spin–orbit coupling, which would split Au 5d, Br 4p and Se 4p."], "caution": "The crystal's structure or ground state is in some doubt; see the notes after the results.", "structure": {"cell": {"a": 6.236, "b": 6.872, "c": 8.994, "alpha": 88.01, "beta": 96.29, "gamma": 117.65}, "sites": [["Au", "2i", 0.1013, 0.1598, 0.1252], ["Au", "2i", 0.1197, 0.4923, 0.6969], ["Se", "2i", 0.1483, 0.6639, 0.9425], ["Br", "2i", 0.1176, 0.3376, 0.4407], ["Br", "2i", 0.3685, 0.3272, 0.8074], ["Br", "2i", 0.3622, 0.0041, 0.2413]], "relaxed_in": "r²SCAN+rVV10", "starting_structure": "a calculated one from the Alexandria database"}, "values": {"filled_shells": {"Au 5d": {"electrons_per_atom": 9.4, "centre_eV": -3.57, "lower_mark_eV": -5.8, "upper_mark_eV": -1.5}, "Se 4p": {"electrons_per_atom": 4.0, "centre_eV": -3.85, "lower_mark_eV": -6.5, "upper_mark_eV": -1.0}, "Br 4p": {"electrons_per_atom": 5.3, "centre_eV": -2.6, "lower_mark_eV": -5.5, "upper_mark_eV": -0.8}}, "shares_within_0.3_eV_of_the_valence_band_top_percent": {"Br 4p": 35, "Au 5d": 32, "Se 4p": 18, "the rest": 15}, "shares_within_0.3_eV_of_the_conduction_band_bottom_percent": {"Br 4p": 48, "Au 5d": 30, "Se 4p": 17, "the rest": 5}, "shares_of_the_highest_filled_state_percent": {"Br 4p": 39, "Au 5d": 29, "Se 4p": 20, "the rest": 12}, "shares_of_the_lowest_empty_state_percent": {"Br 4p": 45, "Au 5d": 30, "Se 4p": 21, "the rest": 5}}, "ground_state": {"method": "r²SCAN+rVV10", "program": "our DFT code", "energy_above_hull_meV_per_atom": 30, "magnetic_order": "none"}, "notes_on_the_results": {"notes": ["The remaining notes are on the crystal's structure and ground state.", "In r²SCAN+rVV10, a gap as narrow as this crystal's is often half the real one, or less."]}, "run_times": {"this_property": ["Our DFT code, r²SCAN+rVV10 single point with density of states (12 atoms, 120 k-points, 630-point k-mesh for the density of states): 41 s on 16 vCPUs (AMD EPYC)."]}}